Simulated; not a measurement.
{"what": "Modifying a surface, as before an etch: added S, on bare Ir(100)", "coverage": "8 S atoms in the cell, which is 6.8 per nm², or 1/2 for each (1×1) cell of the unreconstructed face", "series": "The coverage changes, through 1, 4, 8, 12 and 16 in the cell.", "method": "Plane-wave PAW DFT in our DFT code, with a smooth cutoff centred on 570 eV, a Γ-centred 3×3 mesh, a dipole correction, and Gaussian smearing of 0.2 eV, extrapolated to zero. Slabs and gases were relaxed in r²SCAN+rVV10. RPBE and rev-vdW-DF2 are single points on the r²SCAN+rVV10 structures and lattice, and of those only rev-vdW-DF2 has dispersion. The cell keeps the untreated lattice, so a modified layer can be strained. Energies have no zero-point, thermal or spin–orbit terms, and none is a barrier. Each slab's energy had a search for lower electronic states, spin-polarised ones included. Each gas is the lowest of a few shapes, in each functional's own lowest spin, which needn't be the measured ground state.", "starting_surface": "Ir₈₀, over 117.6 Å². The slab was cut from the bulk crystal, with 5 atomic layers. The lowest 2 are held at the bulk's places. It lacks any reconstruction that needs a larger cell or another number of atoms, which the real clean face can have.", "search": "Basin hopping with short anneals, on the learned potentials PET-MAD-XS and PET-MAD-S (1.6), which have no spin, tried 16,428 structures, with the added atoms on the surface, in its bonds and beneath it. The lowest structures with other added elements were also tried here, first on a learned potential. The surface's own atoms could move, but none was added or lost. A structure didn't count if a molecule had come off, if two like added atoms had bonded, if one lay among the held atoms, or if it stood over 6 Å above the starting top. DFT calculated 3 of them and relaxed 1, with PET-MAD-S choosing the optimiser's steps. DFT ranked them without spin, apart from the few that had a search for lower states. The lowest in this cell needn't be the real surface's form, nor one that it can reach.", "known_errors": "This kind's check against measurements passed for structures, and missed for energies and levels. In r²SCAN+rVV10, 25 bond lengths of adatoms on metals, Si and Ge were off by a mean 1.3% (0.03 Å), and the commonest site was right in all 30 layers, though for I on Ni(100) the lowest structure was a rebuilt one, and not the measured overlayer. It overbound H, O, Cl and I on metals by a mean 12% of the bond to the free atom (0.41 eV in 14 cases, against a mark of 8%), and by 28% in the four with a halogen. On those 14, rev-vdW-DF2 erred by 12% and RPBE by 5%. They take the lowest calculated coverage, which can be below the measured one. In r²SCAN+rVV10, eight changes of a work function, ionisation energy or electron affinity were off by a mean 38% (0.51 eV, against a mark of 25%), and 11 of 12 measured signs were right. The largest error was 87% (2.6 eV), for O on diamond, where the search found a rebuilt layer that the real surface needn't have. Against nine measured enthalpies of reactions among main-group gases, the bare electronic energies were off by a mean 2% (0.16 eV) in r²SCAN+rVV10, 8% in RPBE, 5% in rev-vdW-DF2 and 2% in HSE06. Against four of tungsten's fluorides, which also lack spin–orbit coupling, r²SCAN+rVV10 overbound by a mean 7% (0.9 eV). Removal energies haven't been checked against measurements, and aren't etch rates. They can jump by several eV between coverages, with how well the hole heals. Of about 1,600 whose remaining atoms another calculation also reached, a fifth were over 10% lower with the rest in its lowest known form. RPBE's removal energies can be far below the others'. In one test each on Si, TiN and HfO₂, relaxing the slabs in RPBE at its own volume raised them by 1, 5 and 19% (up to 0.65 eV), which closed under a fifth of that difference. A second search, twice as hard and from another seed, ended over 0.05 eV a cell above or below the first in 3 of 78 plain overlayers, and in 33 of 76 rebuilt layers. Those 33 differed by a median 3% of the mean reaction energy (0.04 eV), and four by over 10%. On the same structures and one k-point, VASP differed from our DFT code by a mean 0.7% in both 173 reaction energies (0.01 eV) and 100 removal energies (0.03 eV).", "lowest_structure_in_r²SCAN+rVV10": "The added atoms lie on the surface, and break none of its back bonds.", "reaction_energies_eV (negative is downhill)": [{"reaction": "1/2 S₂(g) → S(surface)", "mean_from_the_starting_surface": {"r²SCAN+rVV10": -3.59, "RPBE": -2.78, "rev-vdW-DF2": -3.32}, "methods_on_its_sign": "they agree", "mean_from_4_to_8_in_the_cell": {"r²SCAN+rVV10": -3.32, "RPBE": -2.53, "rev-vdW-DF2": -3.09}}, {"reaction": "S(g) → S(surface)", "mean_from_the_starting_surface": {"r²SCAN+rVV10": -6.01, "RPBE": -5.12, "rev-vdW-DF2": -5.79}, "methods_on_its_sign": "they agree"}, {"reaction": "H₂S(g) → S(surface) + H₂(g)", "mean_from_the_starting_surface": {"r²SCAN+rVV10": -2.77, "RPBE": -2.01, "rev-vdW-DF2": -2.56}, "methods_on_its_sign": "they agree"}], "taking_off_an_atom": {"about": "The energy to take one atom of the surface into the gas, alone or with ligands from within 5 Å. PET-MAD-S ranked up to 12 unlike atoms that have enough within that reach, mostly with only their own and the nearest others, and DFT relaxed what the easiest of those left behind. That had no further search, so each value is an upper bound on its reaction's energy in this cell. A lone atom was taken from a modified site. Bonds and moves are net changes, since a like atom can drop into the hole. Only these products were tried.", "from_this_surface": [{"leaves_as": "Ir(g)", "its_unpaired_electrons_in_r²SCAN+rVV10": 3, "energy_eV": {"r²SCAN+rVV10": 8.36, "RPBE": 7.01, "rev-vdW-DF2": 8.39}, "methods_on_the_sign": "they agree", "bonds_cut": {"Ir–Ir": 8, "Ir–S": 2}, "atoms_tried": 1, "largest_move_of_the_rest_Å": 0.1}], "from_the_starting_surface": [{"leaves_as": "Ir(g)", "its_unpaired_electrons_in_r²SCAN+rVV10": 3, "energy_eV": {"r²SCAN+rVV10": 8.32, "RPBE": 7.08, "rev-vdW-DF2": 8.44}, "methods_on_the_sign": "they agree", "bonds_cut": {"Ir–Ir": 8}, "atoms_tried": 1, "largest_move_of_the_rest_Å": 0.06}]}, "the_modified_layer": {"about": "All in r²SCAN+rVV10, as means over each group. For the surface's own atoms, two numbers are the values before and after the modification. Bonds are judged by distance. A back bond joins two of the starting surface's atoms, other than H and terminal groups, and counts as broken once it's 25% longer or another atom has gone into it. ICOHP (more negative for a stronger covalent bond, and not a bond energy) and the bond order ICOBI come from our DFT code's own, still provisional projection, and compare only between bonds of the same elements. Bader's charges are left out where their basins are in doubt. Löwdin's depend on the projection, and show only trends.", "added_atoms": [{"atoms": "8 S, bonded to 4 Ir", "height_over_those_Å": 1.42, "Bader_charge_e": -0.3, "Löwdin_charge_e": -0.14, "S–Ir": {"length_Å": 2.387, "ICOHP_eV": -2.7, "ICOBI": 0.41}}], "lowest_and_highest_added_atom_over_the_starting_top_Å": [1.5, 1.5], "mean_distance_to_the_nearest_like_added_atom_Å": {"S": 3.83}, "the_surface's_atoms": [{"atoms": "16 Ir, bonded to 2 S of the added atoms", "rise_Å": 0.08, "Bader_charge_e": [-0.06, 0.13], "change_of_Löwdin_charge_e": 0.15, "back_bonds_an_atom": {"before": 8.0, "kept": 8.0}, "kept_back_bonds": {"to": "Ir", "length_Å": [2.673, 2.71], "ICOHP_eV": [-1.62, -1.37], "ICOBI": [0.297, 0.243]}}], "broken_back_bonds_in_the_cell": 0}, "levels_eV": {"work_function_before_and_after": {"r²SCAN+rVV10": [5.73, 5.0], "RPBE": [5.4, 4.73], "rev-vdW-DF2": [5.8, 5.03]}, "its_change": {"r²SCAN+rVV10": -0.74, "RPBE": -0.67, "rev-vdW-DF2": -0.78}}, "other_structures": {"others_that_r²SCAN+rVV10_relaxed_to_within_0.01_to_0.2_eV_a_cell": 0}, "structure": {"about": "Relaxed in r²SCAN+rVV10, in Cartesian Å, and without its 32 deepest atoms.", "cell": [[10.844, 0.0, 0.0], [0.0, 10.844, 0.0], [0.0, 0.0, 27.0]], "added": ["S 2.71 8.13 11.09", "S 5.42 10.84 11.09", "S 8.13 2.71 11.09", "S 10.84 5.42 11.09", "S 8.13 8.13 11.09", "S 10.84 10.84 11.09", "S 2.71 2.71 11.09", "S 5.42 5.42 11.09"], "others": ["Ir 6.78 4.07 9.67", "Ir 6.78 6.78 9.67", "Ir 9.49 9.49 9.67", "Ir 1.36 6.78 9.67", "Ir 4.07 6.78 9.67", "Ir 4.07 9.49 9.67", "Ir 6.78 1.36 9.67", "Ir 9.49 4.07 9.67", "Ir 1.36 1.36 9.67", "Ir 1.36 4.07 9.67", "Ir 4.07 1.36 9.67", "Ir 4.07 4.07 9.67", "Ir 9.49 6.78 9.67", "Ir 1.36 9.49 9.67", "Ir 6.78 9.49 9.67", "Ir 9.49 1.36 9.67", "Ir 5.42 5.42 7.76", "Ir 8.13 8.13 7.76", "Ir 0.00 5.42 7.76", "Ir 2.71 8.13 7.76", "Ir 5.42 10.84 7.76", "Ir 8.13 2.71 7.76", "Ir 0.00 10.84 7.76", "Ir 2.71 2.71 7.76", "Ir 5.42 8.13 7.75", "Ir 8.13 5.42 7.75", "Ir 0.00 8.13 7.75", "Ir 2.71 5.42 7.75", "Ir 5.42 2.71 7.75", "Ir 8.13 10.84 7.75", "Ir 0.00 2.71 7.75", "Ir 2.71 10.84 7.75", "Ir 4.07 4.07 5.84", "Ir 4.07 6.78 5.84", "Ir 6.78 4.07 5.84", "Ir 6.78 6.78 5.84", "Ir 9.49 4.07 5.84", "Ir 9.49 6.78 5.84", "Ir 1.36 4.07 5.84", "Ir 1.36 6.78 5.84", "Ir 4.07 9.49 5.84", "Ir 4.07 1.36 5.84", "Ir 6.78 9.49 5.84", "Ir 6.78 1.36 5.84", "Ir 9.49 9.49 5.84", "Ir 9.49 1.36 5.84", "Ir 1.36 9.49 5.84", "Ir 1.36 1.36 5.84"]}, "run_times": ["r²SCAN+rVV10 relaxation of the starting surface in our DFT code, with other functionals' single points (80 atoms): 6,289 s on 16 vCPUs (Intel Xeon).", "r²SCAN+rVV10 relaxations of a gas in our DFT code, with other functionals' single points, 5 runs (1 to 3 atoms): 29 to 1,211 s each on 8 vCPUs (AMD EPYC).", "relaxations with the treatment undone, on the learned potential PET-MAD-S (1.6): 24 s on 32 vCPUs (AMD EPYC).", "r²SCAN+rVV10 relaxations of the surfaces that products leave behind, in our DFT code, with other functionals' single points, 2 runs (79 to 87 atoms): 1,375 to 3,368 s each on 32 vCPUs (Intel Xeon).", "basin hopping on the learned potentials PET-MAD-XS and PET-MAD-S (1.6), 2 runs (88 atoms): 946 to 1,373 s each on 16 vCPUs (Intel Xeon).", "r²SCAN+rVV10 relaxations of a coverage's candidates in our DFT code, with other functionals' single points (88 atoms): 4,009 s on 32 vCPUs (Intel Xeon).", "relaxations with a learned potential, and not DFT (88 atoms): 1 s on one shared H100."]}